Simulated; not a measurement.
{"formula": "Hf2IrCu", "space_group": "Fm-3m", "property": "orbital make-up of the electronic states", "method": {"name": "r²SCAN, with Löwdin's projections of the states", "program": "our DFT code", "known_error": "In our tests on 61 crystals, our DFT code and VASP agreed within 0.05 eV on a centre and 1 point on a share nine times in ten, but another choice of orbitals often changes a share by 10 to 60% of itself, and typically moves a centre by 0.1 eV, or by 0.3 for an early metal's d and 0.7 for a metal's p."}, "notes": ["Our DFT code projects the states on free atoms' orbitals, made orthogonal by Löwdin's method, and our own script averages over energy, so counts and shares are approximate.", "A shell's centre is the mean energy of the middle 80% of its filled states, over all its element's atoms, and its marks are the means around their 10% and 90% points. Its count includes its share of the bonds, so a formally empty shell has one too.", "Energies are from the Fermi level, and states are counted down to −12 eV, or −17 for Hf 5d. A shell may have gaps between its marks, so its centre is a mean and needn't be a level. Weight in a distant band can pull a mark far out, and the centre too.", "Densities of states are of both spins, and are converged to about 5%, except beside narrow peaks and in dips. Those at the Fermi level are averaged over about 0.1 eV, so beside a steep edge they take in its tail.", "The rest of the states lies in shells that aren't named, such as most elements' outer s, or in no orbital, as between the atoms. Most metals' empty p shells aren't projected on, so their neighbours' counts and shares take in part of that weight.", "These states are calculated without spin–orbit coupling, which would split Hf 5d and Ir 5d."], "structure": {"cell": {"a": 6.497}, "sites": [["Hf", "8c", 0.25, 0.25, 0.25], ["Ir", "4a", 0, 0, 0], ["Cu", "4b", 0.5, 0.5, 0.5]], "relaxed_in": "r²SCAN", "starting_structure": "a calculated one from the Materials Project"}, "values": {"filled_shells": {"Hf 5d": {"electrons_per_atom": 3.1, "centre_eV": -3.03, "lower_mark_eV": -5.4, "upper_mark_eV": -0.4}, "Ir 5d": {"electrons_per_atom": 7.9, "centre_eV": -3.69, "lower_mark_eV": -5.0, "upper_mark_eV": -2.1}, "Cu 3d": {"electrons_per_atom": 9.7, "centre_eV": -3.55, "lower_mark_eV": -4.5, "upper_mark_eV": -2.5}}, "states_at_the_fermi_level_per_eV_per_atom": 0.65, "mean_states_per_eV_per_atom_in_ranges_from_the_fermi_level": {"−1.5 to 0 eV": 0.56, "−0.3 to 0 eV": 0.68, "0 to 0.3 eV": 0.49, "0 to 1.5 eV": 0.94}, "shares_at_the_fermi_level_percent": {"Hf 5d": 63, "Ir 5d": 14, "Cu 3d": 6, "the rest": 17}, "states_at_the_fermi_level_per_eV_per_atom_of_its_element": {"Hf 5d": 0.82, "Ir 5d": 0.35, "Cu 3d": 0.16}}, "ground_state": {"method": "r²SCAN", "program": "our DFT code", "energy_above_hull_meV_per_atom": 61, "magnetic_order": "none"}, "notes_on_the_results": {"notes": ["Within 1.5 eV of the Fermi level the density of states, per eV and atom and averaged over about 0.1 eV, is highest (1.81) at +1.45 eV. Within 1.5 eV of the Fermi level it is lowest (0.42) at +0.20 eV.", "The remaining notes are on the crystal's structure and ground state.", "The crystal lies 61 meV per atom above another structure of this formula, one built by analogy with a form of Hf₂IrGa, in space group P2_1/m."]}, "run_times": {"this_property": ["Our DFT code, r²SCAN single point with density of states (4 atoms, 10×10×10 k-mesh, 18×18×18 k-mesh for the density of states): 18 s on 4 vCPUs (AMD EPYC)."]}}